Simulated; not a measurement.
{"formula": "LaSc5Rh4", "space_group": "P4/mmm", "property": "optical response and colour of a metal", "method": {"name": "r²SCAN", "program": "dft", "known_error": "In our tests on 21 metals, its reflectance near 633 nm missed the measured one by 4 percentage points in the median, but by 19 to 28 in copper, TiN and AuAl₂, and in an earlier test by 38 in VN."}, "notes": ["The spectrum is that of independent particles, without local fields or spin–orbit coupling. The free electrons' damping isn't calculated, but taken as 0.1 eV. The transitions between bands are smeared by 0.1 eV, and their lifetimes, which would smooth peaks and dips, are left out.", "A reflectance is a flat surface's at normal incidence, and the colour is that of its mirror reflection in daylight. They and ε are means over polarisations. The film is free-standing and has that mean ε, and the sunlight is AM1.5G. The sphere is far smaller than the wavelength, and a value for a range is a mean over photon energy.", "r²SCAN misplaces the f levels of La, so the transitions from or to them are unreliable.", "The lowest plasmon is taken as the first energy at which ε₁ rises through zero with an ε₂ under 2, or under 5 if that zero is sharp. The strongest peak of energy loss can lie far higher. Over 8 eV ε₁ often grazes zero, so the plasmon can be many eV wide, and another zero could have counted. Its energy hasn't been tested against measurement."], "structure": {"cell": {"a": 3.226, "c": 18.471}, "sites": [["La", "1a", 0, 0, 0], ["Sc", "1d", 0.5, 0.5, 0.5], ["Sc", "2h", 0.5, 0.5, 0.154], ["Sc", "2h", 0.5, 0.5, 0.3262], ["Rh", "2g", 0, 0, 0.2369], ["Rh", "2g", 0, 0, 0.4129]], "relaxed_in": "r²SCAN", "starting_structure": "a calculated one from the Alexandria database"}, "values": {"unscreened_plasma_energy_of_free_electrons_eV": 3.91, "least_unscreened_plasma_energy_over_polarisations_eV": 1.67, "polarisation_of_plasmon_and_onset": "across c", "lowest_plasmon_eV": 11.6, "interband_onset_eV": null, "reflectance_percent": {"450 nm": 41, "550 nm": 54, "633 nm": 56, "650 nm": 57}, "permittivity_at_633_nm": {"ε1": -4.5, "ε2": 14}, "interband_ε2": {"0.5 eV": 111, "0.75 eV": 70, "1 eV": 34, "1.25 eV": 25, "1.5 eV": 19, "2 eV": 14, "3 eV": 7.2, "5 eV": 11}, "plasmonic_quality_−ε1/ε2_at_633_nm": 0.32, "colour_CIELAB": {"L*": 78, "a*": -2, "b*": 13, "C*": 13}, "sunlight_absorbed_by_an_opaque_piece_percent": 39, "daylight_through_a_10_nm_film_percent": 34, "width_of_hyperbolic_range_eV": 0.0, "absorption_of_a_small_sphere_in_water_um2_per_um3": {"400 to 700 nm": 24, "700 to 1350 nm": 5.6}, "mean_interband_ε2_from_800_to_2500_nm": 47}, "ground_state": {"method": "r²SCAN", "program": "dft", "energy_above_hull_meV_per_atom": 31, "magnetic_order": "none"}, "notes_on_the_results": {"notes": ["The free electrons' plasma energy is 3.91 eV (4.6 across c and 1.7 along c). The plasmon is given for light polarised across c, where the crystal conducts best. That polarisation's ε₁ first rises through zero at 2.56 eV, but with an ε₂ of 9.1 that is too damped to count as a plasmon. The lowest zero that is sharp, or has little loss, is the plasmon at 11.60 eV.", "Up to 8 eV, the mean ε₂ of the transitions between bands has a local peak of 18 at 4.5 eV. For light polarised across c, the ε₂ of the transitions between bands is already over 1 at 0.3 eV, the lowest energy that is looked at, so no onset is given. A clear window, in which it stays under 1 just above the plasmon, is looked for only where the plasmon lies under 5 eV.", "Between 0.5 and 5 eV, a small sphere of it in water absorbs with its most prominent peak at 2.89 eV, where its cross-section for each volume is 32 μm² per μm³ and ε is −0.59 + 6.0i for the polarisation that absorbs most. By 5 eV that cross-section has risen further, to 46. The sphere's plasmon needs ε₁ near −3.5 and a small ε₂.", "From 2.56 eV to 2.93 eV, ε₁ is negative for one polarisation and positive for another, and that is the widest of several such stretches. But to count as hyperbolic it has to be larger in size than ε₂ in both, and no such range is 0.05 eV wide. Within that stretch it comes nearest at 2.88 eV, where ε is 0.96 + 8.8i across c and −0.71 + 6.1i along c."]}, "run_times": {"this_property": ["r²SCAN single point with independent-particle optics (10 atoms, 392 k-points, 113 empty bands, k·p interpolation between the k-points): 46 min on 4 vCPUs (AMD EPYC)."]}}